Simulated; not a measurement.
{"formula": "Pb2B2O5", "space_group": "P1", "property": "Bader charges", "method": {"name": "r²SCAN, with Bader's analysis of the density", "program": "our DFT code", "known_error": "In our tests on over 100 crystals, our DFT code's and VASP's mean charges of an element differed by 0.01 e in the median, and by about 0.3 e at most, in perchlorates, where our DFT code's match a calculation with all the electrons."}, "notes": ["Sites are numbered by element in the order of the structure's list, and are given only where an element's atoms differ by 0.05 e or more.", "A Bader charge is not an oxidation state: in a salt it's usually smaller, and in an alloy it also counts how the atoms share the space.", "Our own script averages the atoms' charges, and gives any maximum of the density on a bond between two like atoms of a non-metal or metalloid to those atoms.", "The values leave out spin–orbit coupling.", "The remaining notes are on the crystal's structure and ground state.", "The gap in r²SCAN is typically 20 to 30% too narrow, by our tests.", "With spin–orbit coupling a gap in r²SCAN is usually too narrow, so it needn't be nearer the real one than the gap without."], "values": {"mean_charges_e": {"Pb": 1.37, "B": 2.42, "O": -1.52}, "charges_of_unlike_sites_e": {"Pb1": 1.33, "Pb2": 1.39, "Pb3": 1.39, "Pb4": 1.37, "Pb5": 1.4, "Pb6": 1.33, "O1": -1.44, "O2": -1.41, "O3": -1.62, "O4": -1.63, "O5": -1.59, "O6": -1.55, "O7": -1.58, "O8": -1.64, "O9": -1.52, "O10": -1.63, "O11": -1.57, "O12": -1.4, "O13": -1.41, "O14": -1.22, "O15": -1.53}, "mean_basin_volumes_Å3": {"Pb": 25.0, "B": 1.4, "O": 13.8}}, "structure": {"cell": {"a": 6.999, "b": 7.243, "c": 7.843, "alpha": 76.39, "beta": 76.63, "gamma": 73.66}, "sites": [["Pb", "1a", 0, 0, 0], ["Pb", "1a", 0.0168, 0.0841, 0.4871], ["Pb", "1a", 0.1926, 0.5564, 0.328], ["Pb", "1a", 0.566, 0.9541, 0.8559], ["Pb", "1a", 0.6642, 0.4707, 0.6621], ["Pb", "1a", 0.7514, 0.4872, 0.1711], ["B", "1a", 0.0431, 0.6396, 0.7983], ["B", "1a", 0.1895, 0.3099, 0.6991], ["B", "1a", 0.2023, 0.3453, 0.0069], ["B", "1a", 0.4906, 0.8596, 0.3942], ["B", "1a", 0.5234, 0.1634, 0.1583], ["B", "1a", 0.53, 0.1572, 0.4825], ["O", "1a", 0.0334, 0.2586, 0.0983], ["O", "1a", 0.0455, 0.1889, 0.7305], ["O", "1a", 0.0782, 0.5215, 0.6735], ["O", "1a", 0.117, 0.562, 0.9557], ["O", "1a", 0.305, 0.266, 0.8427], ["O", "1a", 0.3255, 0.2877, 0.5236], ["O", "1a", 0.3445, 0.3235, 0.1262], ["O", "1a", 0.4699, 0.9702, 0.2272], ["O", "1a", 0.4866, 0.6675, 0.4335], ["O", "1a", 0.5153, 0.9504, 0.5223], ["O", "1a", 0.614, 0.2102, 0.2933], ["O", "1a", 0.6627, 0.1712, 0.5965], ["O", "1a", 0.6709, 0.1463, 0.9938], ["O", "1a", 0.9023, 0.4318, 0.407], ["O", "1a", 0.9314, 0.8271, 0.7695]], "relaxed_in": "r²SCAN", "starting_structure": "a calculated one from the Materials Project"}, "ground_state": {"method": "r²SCAN", "program": "our DFT code", "energy_above_hull_meV_per_atom": 0, "magnetic_order": "none"}, "run_times": {"this_property": ["Our DFT code, r²SCAN single point with Bader charges (27 atoms, 120 k-points): 39 s on 16 vCPUs (AMD EPYC)."]}}